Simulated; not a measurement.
{"formula": "MgAg2Ga6", "space_group": "P2_1/c", "property": "electric field gradients and quadrupole couplings", "method": {"name": "r²SCAN", "program": "dft", "known_error": "In our tests on 74 crystals, 83 quadrupole couplings of various elements lay typically 10% from the measured ones, and within 25% four times in five, though small ones can be far off."}, "notes": ["The gradients are for atoms at rest. Vzz is the tensor's principal value of largest size. A coupling is the size of eQVzz/h, for the isotope's tabulated quadrupole moment Q (Stone, IAEA, INDC(NDS)-0833, 2021). A site's number counts its element's sites in the structure's order."], "caution": "Some of these results are doubtful; see the notes after them.", "values": {"sites": {"Mg": {"Vzz_1e21_V_per_m2": -0.77, "asymmetry": 0.28, "isotope": "25Mg", "quadrupole_coupling_size_MHz": 3.68, "highest_NQR_line_MHz": 1.09}, "Ag": {"Vzz_1e21_V_per_m2": 3.02, "asymmetry": 0.96}, "Ga1": {"Vzz_1e21_V_per_m2": 2.78, "asymmetry": 0.28, "Vzz_axis": "at 75° to its shortest bond (to Ag)", "isotope": "69Ga", "quadrupole_coupling_size_MHz": 11.5, "highest_NQR_line_MHz": 5.83}, "Ga2": {"Vzz_1e21_V_per_m2": 3.79, "asymmetry": 0.74, "Vzz_axis": "at 67° to its shortest bond (to Ga)", "isotope": "69Ga", "quadrupole_coupling_size_MHz": 15.7, "highest_NQR_line_MHz": 8.52}, "Ga3": {"Vzz_1e21_V_per_m2": -7.4, "asymmetry": 0.49, "Vzz_axis": "at 29° to its shortest bond (to Ga)", "isotope": "69Ga", "quadrupole_coupling_size_MHz": 30.6, "highest_NQR_line_MHz": 15.9}}}, "structure": {"cell": {"a": 5.44, "b": 7.015, "c": 9.705, "beta": 115.48}, "sites": [["Mg", "2a", 0, 0, 0], ["Ag", "4e", 0.3585, 0.0895, 0.8521], ["Ga", "4e", 0.1339, 0.0681, 0.3214], ["Ga", "4e", 0.2602, 0.6184, 0.0849], ["Ga", "4e", 0.4977, 0.2203, 0.6202]], "relaxed_in": "r²SCAN", "starting_structure": "a calculated one from the Alexandria database"}, "ground_state": {"method": "r²SCAN", "program": "dft", "energy_above_hull_meV_per_atom": 107, "magnetic_order": "none"}, "notes_on_the_results": {"notes": ["By Löwdin's projections, Ga1's p orbital along the axis of Vzz holds 0.64 electrons, and the two across it 0.78 each on average; Ga2's p orbital along the axis of Vzz holds 0.63 electrons, and the two across it 0.74 each on average; Ga3's p orbital along the axis of Vzz holds 0.87 electrons, and the two across it 0.64 each on average. These counts move charge from anions to cations, so they compare only between sites with like neighbours, and to about 0.03 electron. In our tests such counts followed large changes of a gradient, but not always those of about 10%.", "At Mg and Ag, a coarser mesh of k-points may change the gradient by up to a quarter, or by 0.04 × 10²¹ V/m² where it is small.", "Where the asymmetry is near 1, Vzz's sign and axis say little."]}, "run_times": {"this_property": ["r²SCAN single point with electric field gradients, 2 runs (18 atoms): 24 s (270 k-points) and 56 s (588 k-points) on 16 vCPUs (Intel Xeon).", "r²SCAN single point (18 atoms, 270 k-points): 22 s on 16 vCPUs (AMD EPYC).", "Together these used 27 vCPU-minutes."]}}